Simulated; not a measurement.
{"formula": "CaPdO3", "space_group": "P6_322", "property": "elastic stiffness", "method": {"name": "r²SCAN, from the stresses under strains of about 1% with the atoms relaxed, at 0 K", "program": "dft", "known_error": "In our tests of r²SCAN on semiconductors and insulators without moments, the bulk modulus was typically 6% from the measured one (167 crystals), and the shear modulus 4%, mostly too high (57)."}, "notes": ["The constants are the independent ones, in Voigt's notation, with x along a and y in the plane of a and b.", "The first three moduli are a polycrystal's, as Hill's means of Reuss's and Voigt's bounds, and they give the sound speeds and the Debye temperature. The hydrostatic bulk modulus is a single crystal's, in the limit of zero pressure. The minimum conductivity is Cahill's estimate of what vibrations alone would carry in the same solid fully disordered, at high temperature, and isn't the crystal's.", "An elastically stable crystal can still have unstable vibrations.", "The remaining notes are on the crystal's structure and ground state.", "In our tests on compounds of Rh, Ir, Pd, Pt or Au with oxygen or a halogen, the gap in r²SCAN was typically 30 to 50% narrower than HSE06's, which may itself be too wide."], "values": {"bulk_modulus_GPa": 108, "shear_modulus_GPa": 48.1, "young_modulus_GPa": 126, "poisson_ratio": 0.31, "elastically_stable": true, "elastic_constants_GPa": {"C11": 140, "C12": 75.8, "C13": 68.9, "C33": 312, "C44": 50.9}, "density_g_per_cm3": 4.77, "hydrostatic_bulk_modulus_GPa": 103, "bulk_modulus_bounds_GPa": [103, 113], "shear_modulus_bounds_GPa": [44.1, 52.0], "universal_anisotropy_index": 1.0, "bulk_over_shear_modulus": 2.24, "young_moduli_along_x_y_z_GPa": [95.5, 95.5, 268], "linear_compressibilities_along_x_y_z_per_TPa": [4.2, 4.2, 1.35], "longitudinal_sound_speed_km_per_s": 6.0, "transverse_sound_speed_km_per_s": 3.17, "mean_sound_speed_km_per_s": 3.55, "debye_temperature_K": 443, "minimum_lattice_thermal_conductivity_W_per_m_K": 1.2}, "structure": {"cell": {"a": 5.423, "c": 5.312}, "sites": [["Ca", "2c", "1/3", "2/3", 0.25], ["Pd", "2b", 0, 0, 0.25], ["O", "6g", 0.7214, 0, 0]], "relaxed_in": "r²SCAN", "starting_structure": "a calculated one from the Alexandria database"}, "ground_state": {"method": "r²SCAN", "program": "dft", "energy_above_hull_meV_per_atom": 52, "magnetic_order": "none"}, "notes_on_the_results": {"notes": ["The remaining notes are on the crystal's structure and ground state.", "The crystal lies 52 meV per atom above another structure of this formula, one built by analogy with a form of CaRhO₃, in space group P2_1/m."]}, "run_times": {"this_property": ["r²SCAN relaxation in a fixed cell for the elastic constants, 3 runs (10 atoms, 162 k-points): from 10 s to 32 s (both of those: 3 steps) on 4 vCPUs, summing to 66 s.", "r²SCAN relaxation in a fixed cell for the elastic constants, 2 runs (10 atoms, 162 k-points, 4 steps): 7 s each on 16 vCPUs (AMD EPYC).", "Together these used 8.1 vCPU-minutes."]}}